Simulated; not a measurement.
{"formula": "CsCl", "space_group": "Pm-3m", "property": "relaxed structure and ground state", "method": {"name": "optB88-vdW", "program": "VASP 6.6.1", "in_general": "The crystal is relaxed with density functional theory in VASP, a plane-wave PAW code, using optB88-vdW, a nonlocal van der Waals functional, with spin. DFT starts from a learned potential's guess (PET-MAD or PET-OMat) where that lies near the starting structure, and from the starting structure too where the guess goes far. A few collinear magnetic orders are tried wherever a moment survives, and the relaxation keeps the starting symmetry unless such an order lowers it. All this is at 0 K, for perfectly ordered crystals, without zero-point energy, spin–orbit coupling or a Hubbard U. VASP gives the energies, forces and stresses, and our own optimiser moves the atoms and the cell, with the stress corrected for the finite cutoff."}, "values": {"volume_Å3_per_atom": 34.55, "density_g_per_cm3": 4.05, "formation_energy_eV_per_atom": -2.257, "band_gap_eV": 5.3, "least_direct_gap_eV": 5.3, "magnetic_order": "none"}, "structure": {"cell": {"a": 4.104}, "sites": [["Cs", "1a", 0, 0, 0], ["Cl", "1b", 0.5, 0.5, 0.5]], "relaxed_in": "optB88-vdW", "starting_structure": "a measured one from the Crystallography Open Database", "before_relaxation": {"space_group": "Pm-3m", "cell": {"a": 4.115}, "sites": [["Cs", "1a", 0, 0, 0], ["Cl", "1b", 0.5, 0.5, 0.5]]}}, "measured": ["Measured at an unlisted temperature: a = 4.123 Å (Wyckoff, Crystal Structures, volume 1, 1963; COD 9008789). The relaxed volume is 1.4% smaller.", "The calculation began from the structure of COD 9009743 (the Crystallography Open Database).", "That cell is probably in kX units, and so 0.2% too short, which makes its volume 0.6% too small."], "notes_on_the_results": {"notes": ["Relaxed CsCl: space group Pm-3m, 2 atoms in the primitive cell, 34.55 Å³ per atom, 4.05 g/cm³", "Neighbours: Cs has 8 Cl at 3.55 Å [CsCl₈ cube]. Cl has 8 Cs at 3.55 Å.", "Formation energy: −2.257 eV per atom, from bcc Cs (space group Im-3m) and Cl₂ molecules.", "Magnetism: no moments survive from a start with parallel spins.", "Band gap (optB88-vdW): 5.30 eV, direct, at Γ."]}, "run_times": {"this_calculation": ["VASP, optB88-vdW single point, 2 runs (2 atoms): 13 s (250 k-points) and 17 s (54 k-points, spin-polarised, light settings) on 16 vCPUs (AMD EPYC).", "The learned potential PET-OMat, finite-difference Hessian to precondition DFT's relaxation (2 atoms): 9 s on 4 vCPUs (AMD EPYC).", "VASP, optB88-vdW relaxation (2 atoms, 54 k-points, 4 steps): 26 s on 16 vCPUs (AMD EPYC).", "VASP, optB88-vdW single point with band energies (2 atoms, 128 k-points, bands at 50 k-points): 21 s on 16 vCPUs (AMD EPYC).", "Together these used 21 vCPU-minutes."]}}